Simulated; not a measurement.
{"formula": "Sr2PI", "space_group": "R-3m", "property": "relaxed structure and formation energy", "method": {"name": "r²SCAN+rVV10", "program": "dft"}, "notes": ["A learned potential took the relaxation's first steps, and DFT finished it. No distortion of lower symmetry was looked for, except any that an order of spins or orbitals brings, so the crystal may be unstable against one.", "The values with spin–orbit coupling rest on a further run, with no atom moved. All the others leave it out.", "The hull is built from a list of measured and predicted phases of these elements, in the same method. Most of those were relaxed by a learned potential and then loosely by DFT, which in a few left the potential's cell as it was.", "Our list of phases has no other structure of this formula, so none was compared.", "The gap in r²SCAN+rVV10 is typically 20 to 30% too narrow, by our tests."], "structure": {"cell": {"a": 4.507, "c": 23.28}, "sites": [["Sr", "6c", 0, 0, 0.2681], ["P", "3a", 0, 0, 0], ["I", "3b", 0, 0, 0.5]], "relaxed_in": "r²SCAN+rVV10", "before_relaxation": {"source": "a calculated one, made by putting other elements into a structure from the Materials Project or the Crystallography Open Database and relaxing it with the learned potential PET-OMat", "space_group": "R-3m", "cell": {"a": 4.531, "c": 23.688}, "sites": [["Sr", "6c", 0, 0, 0.269], ["P", "3a", 0, 0, 0], ["I", "3b", 0, 0, 0.5]]}}, "values": {"formation_energy_eV_per_atom": -1.682, "energy_above_hull_meV_per_atom": 0, "cohesive_energy_eV_per_atom": 3.9, "band_gap_eV": 1.83, "gap_is_direct": false, "least_direct_gap_eV": 1.92, "density_g_per_cm3": 4.05, "volume_Å3_per_atom": 34.13, "magnetic_order": "none", "formation_energy_with_spin_orbit_eV_per_atom": -1.675, "band_gap_with_spin_orbit_eV": 1.8, "least_direct_gap_with_spin_orbit_eV": 1.91, "dimensions_of_bonding": 3, "is_polar": false, "nearest_neighbours_Å": {"Sr–P": 3.01, "Sr–I": 3.51}, "neighbours": {"Sr": "3 P at 3.01 Å and 3 I at 3.51 Å [SrP₃I₃ octahedron, angles 80 to 97°]", "P": "6 Sr at 3.01 Å", "I": "6 Sr at 3.51 Å"}, "lowest_mixture_of_other_formulas": [{"formula": "Sr8P5I", "space_group": "I-4", "share_of_atoms": 0.5, "formation_energy_eV_per_atom": -1.398, "structure_is_by_analogy": true}, {"formula": "Sr3PI3", "space_group": "I4_132", "share_of_atoms": 0.5, "formation_energy_eV_per_atom": -1.815, "structure_is_by_analogy": true}], "energy_above_that_mixture_meV_per_atom": -75}, "notes_on_the_results": {"notes": ["Through its 3 P and 3 I, Sr shares edges with 12 Sr, and corners with 6 Sr (Sr–P/I–Sr 180°).", "The formation energy is relative to fcc Sr (ferromagnetic in r²SCAN+rVV10, unlike the real metal; the moments lower that metal by about 8 meV per Sr atom), black P (measured enthalpies usually start from red P or else from white P, which lies higher) and solid I₂.", "The relaxed crystal is itself among the listed phases, one built by analogy with a form of Ca₂PI.", "No moments survive from a start with parallel spins.", "The band gap is indirect, from Γ to the zone-boundary point k = (0, 0.5, 1). The least direct gap lies at the zone-boundary point k = (0, 0.5, 1). Here k is in the reciprocal axes of the conventional cell."], "on_the_method": {"known_error": "On compounds with a large volume per atom in our tests, it missed measured formation enthalpies by 0.06 eV per atom and volumes by 1.7% on average. Its competing phases and elements may have used any of our builds. Put on one zero, their energies agreed within 0.13 meV per atom in nine of ten, but about one magnetic run in fifty ended in another state."}}, "run_times": {"relaxation_and_ground_state": ["r²SCAN+rVV10 single point, 3 runs (4 atoms): from 5 s (64 k-points, spin-polarised) to 8 s (256 k-points) on 4 vCPUs (Intel Xeon), summing to 18 s.", "r²SCAN+rVV10 relaxation (4 atoms, 64 k-points, 5 steps): 7 s on 4 vCPUs (Intel Xeon).", "r²SCAN+rVV10 single point with band energies, 2 runs (4 atoms, 64 k-points): 4 s (bands at 19 k-points) and 10 s (bands at 50 k-points) on 4 vCPUs (Intel Xeon).", "r²SCAN+rVV10+SOC single point with band energies (4 atoms, 49 k-points, bands at 10 k-points): 8 s on 4 vCPUs (Intel Xeon).", "Together these used 3.1 vCPU-minutes."]}}